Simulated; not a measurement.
{"formula": "RaSc2(SeO3)4", "space_group": "P-1", "property": "electric field gradients and quadrupole couplings", "method": {"name": "r²SCAN", "program": "dft", "known_error": "In our tests on 74 crystals, 83 quadrupole couplings of various elements lay typically 10% from the measured ones, and within 25% four times in five, though small ones can be far off."}, "notes": ["The gradients are for atoms at rest. Vzz is the tensor's principal value of largest size. A coupling is the size of eQVzz/h, for the isotope's tabulated quadrupole moment Q (Stone, IAEA, INDC(NDS)-0833, 2021). A site's number counts its element's sites in the structure's order.", "We haven't compared a gradient at Ra with measurement, so the known error doesn't cover it.", "The values leave out spin–orbit coupling.", "The remaining notes are on the crystal's structure and ground state.", "Nearly all the compounds of Ra from which the hull is built are copies of like elements' compounds, so a missing competing phase is likelier than usual.", "The gap in r²SCAN is typically 20 to 30% too narrow, by our tests."], "caution": "Some of these results are doubtful; see the notes after them.", "values": {"sites": {"Ra": {"Vzz_1e21_V_per_m2": -19.3, "asymmetry": 0.81}, "Sc1": {"Vzz_1e21_V_per_m2": 1.02, "asymmetry": 0.51, "Vzz_axis": "at 74° to its shortest bond (to O)", "isotope": "45Sc", "quadrupole_coupling_size_MHz": 5.44, "highest_NQR_line_MHz": 1.13}, "Sc2": {"Vzz_1e21_V_per_m2": -2.18, "asymmetry": 0.31, "Vzz_axis": "at 17° to its shortest bond (to O)", "isotope": "45Sc", "quadrupole_coupling_size_MHz": 11.6, "highest_NQR_line_MHz": 2.46}, "Se1": {"Vzz_1e21_V_per_m2": -35.3, "asymmetry": 0.09}, "Se2": {"Vzz_1e21_V_per_m2": -34.8, "asymmetry": 0.04}, "O1": {"Vzz_1e21_V_per_m2": 13.9, "asymmetry": 0.03, "isotope": "17O", "quadrupole_coupling_size_MHz": 8.61, "highest_NQR_line_MHz": 2.58}, "O2": {"Vzz_1e21_V_per_m2": 13.4, "asymmetry": 0.14, "isotope": "17O", "quadrupole_coupling_size_MHz": 8.27, "highest_NQR_line_MHz": 2.47}, "O3": {"Vzz_1e21_V_per_m2": 13.5, "asymmetry": 0.18, "isotope": "17O", "quadrupole_coupling_size_MHz": 8.37, "highest_NQR_line_MHz": 2.49}, "O4": {"Vzz_1e21_V_per_m2": 13.6, "asymmetry": 0.14, "isotope": "17O", "quadrupole_coupling_size_MHz": 8.42, "highest_NQR_line_MHz": 2.52}, "O5": {"Vzz_1e21_V_per_m2": 13.6, "asymmetry": 0.04, "isotope": "17O", "quadrupole_coupling_size_MHz": 8.45, "highest_NQR_line_MHz": 2.53}, "O6": {"Vzz_1e21_V_per_m2": 13.5, "asymmetry": 0.02, "isotope": "17O", "quadrupole_coupling_size_MHz": 8.33, "highest_NQR_line_MHz": 2.5}}}, "structure": {"cell": {"a": 5.404, "b": 7.11, "c": 8.085, "alpha": 85.84, "beta": 89.78, "gamma": 85.63}, "sites": [["Ra", "1a", 0, 0, 0], ["Sc", "1b", 0, 0, 0.5], ["Sc", "1e", 0.5, 0.5, 0], ["Se", "2i", -0.0031, 0.4499, 0.2637], ["Se", "2i", 0.4789, 0.2032, 0.6832], ["O", "2i", 0.0216, 0.7143, 0.5771], ["O", "2i", 0.168, 0.6381, 0.8912], ["O", "2i", 0.2483, 0.932, 0.3073], ["O", "2i", 0.273, 0.0365, 0.675], ["O", "2i", 0.2935, 0.4059, 0.2016], ["O", "2i", 0.4463, 0.2438, 0.8891]], "relaxed_in": "r²SCAN", "starting_structure": "a guess, made by putting other elements into another crystal's structure, with its cell estimated from like compounds, by learned potentials and a fit to DFT's volumes"}, "ground_state": {"method": "r²SCAN", "program": "dft", "energy_above_hull_meV_per_atom": 0, "magnetic_order": "none"}, "notes_on_the_results": {"notes": ["Where the asymmetry is near 1, Vzz's sign and axis say little."]}, "run_times": {"this_property": ["r²SCAN single point with electric field gradients (19 atoms, 120 k-points): 25 s on 16 vCPUs (Intel Xeon)."]}}